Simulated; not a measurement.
{"series": "Ions by the loss of CH2Ph from M(CH2Ph)Cl2, in the gas", "what_changes": "the central atom, M", "about": "These values are gathered from the members' own records, and the series may have further members that aren't given here. A pair of members is compared in the methods that have both. The methods disagree on it if two put it in opposite orders, each by more than any stated margin, and it's otherwise too close to tell if one is within that margin. Signs are counted likewise. A percentage is null where the mean size is within the margin. Agreement between methods doesn't show that they're right.", "quantities": [{"quantity": "the threshold at 0 K of dissociative attachment, with the electron on what is lost, in eV", "methods_and_checks": ["A threshold is the least energy that an electron has to bring for the parts at rest, with no barrier or resonance calculated, and a negative one means that the step gives out energy. Single points in PySCF, in a triple-zeta basis with diffuse functions (quadruple zeta for CCSD(T)), on ωB97X-D3(BJ) structures, with a shared spin–orbit shift and, unless the value is vertical, zero-point energy. A member may never have been made. Each ion has the lowest form that any start reached. Other isomers weren't searched for, and may lie lower. Thresholds of attachment aren't checked against measurements."], "members": [{"member": "e⁻ + B(CH2Ph)Cl2 → BCl2 + CH2Ph⁻", "ωB97M-V": 3.17, "PBE0-D3(BJ)": 2.99, "r²SCAN-D4": 2.76, "B2GP-PLYP-D3(BJ)": 3.08, "CCSD(T)": 3.07}, {"member": "e⁻ + Al(CH2Ph)Cl2 → AlCl2 + CH2Ph⁻", "ωB97M-V": 2.23, "PBE0-D3(BJ)": 2.05, "r²SCAN-D4": 1.93, "B2GP-PLYP-D3(BJ)": 2.16, "CCSD(T)": 2.16}, {"member": "e⁻ + Ga(CH2Ph)Cl2 → GaCl2 + CH2Ph⁻", "ωB97M-V": 1.79, "PBE0-D3(BJ)": 1.74, "r²SCAN-D4": 1.61, "B2GP-PLYP-D3(BJ)": 1.87}, {"member": "e⁻ + In(CH2Ph)Cl2 → InCl2 + CH2Ph⁻", "ωB97M-V": 1.31, "PBE0-D3(BJ)": 1.23, "r²SCAN-D4": 1.08, "B2GP-PLYP-D3(BJ)": 1.34}], "agreement": {"margin": 0.05, "all methods": {"on_each_member's_sign": {"agree": 4, "disagree": 0}, "on_each_pair's_order": {"agree": 6, "disagree": 0}}, "PBE0-D3(BJ) against ωB97M-V": {"on_each_member's_sign": {"agree": 4, "disagree": 0}, "on_each_pair's_order": {"agree": 6, "disagree": 0}, "mean_difference": -0.122, "mean_absolute_difference_as_percent_of_the_mean_size": 5.8, "mean_absolute_difference_in_changes_between_members_as_percent_of_their_mean_size": 8.1}, "r²SCAN-D4 against ωB97M-V": {"on_each_member's_sign": {"agree": 4, "disagree": 0}, "on_each_pair's_order": {"agree": 6, "disagree": 0}, "mean_difference": -0.28, "mean_absolute_difference_as_percent_of_the_mean_size": 13.2, "mean_absolute_difference_in_changes_between_members_as_percent_of_their_mean_size": 12.6}, "B2GP-PLYP-D3(BJ) against ωB97M-V": {"on_each_member's_sign": {"agree": 4, "disagree": 0}, "on_each_pair's_order": {"agree": 6, "disagree": 0}, "mean_difference": -0.0125, "mean_absolute_difference_as_percent_of_the_mean_size": 3.2, "mean_absolute_difference_in_changes_between_members_as_percent_of_their_mean_size": 10.1}, "CCSD(T) against ωB97M-V": {"on_each_member's_sign": {"agree": 2, "disagree": 0}, "on_each_pair's_order": {"agree": 1, "disagree": 0}, "mean_difference": -0.085, "mean_absolute_difference_as_percent_of_the_mean_size": 3.1, "mean_absolute_difference_in_changes_between_members_as_percent_of_their_mean_size": 3.2}}}, {"quantity": "the threshold at 0 K of dissociative ionisation, in eV", "methods_and_checks": ["A threshold is the least energy that an electron has to bring for the parts at rest, with no barrier or resonance calculated, and a negative one means that the step gives out energy. Single points in PySCF, in a triple-zeta basis with diffuse functions (quadruple zeta for CCSD(T)), on ωB97X-D3(BJ) structures, with a shared spin–orbit shift and, unless the value is vertical, zero-point energy. A member may never have been made. Each ion has the lowest form that any start reached. Other isomers weren't searched for, and may lie lower. The check that follows covers only the members that are marked as within it. On 16 measured thresholds of dissociative ionisation (of halomethanes, three hydrides and three carbonyls), ωB97M-V is off by a mean of 0.25 eV (2.1%), which passes the limit of 3% that was set beforehand, as do its trends."], "members": [{"member": "e⁻ + B(CH2Ph)Cl2 → BCl2⁺ + CH2Ph + 2 e⁻", "note": "In the reference determinant of B2GP-PLYP-D3(BJ), CH2Ph is a mixture of spins (⟨S²⟩ is 0.95, against 0.75 for a pure doublet), which makes B2GP-PLYP-D3(BJ) less sure.", "ωB97M-V": 11.24, "PBE0-D3(BJ)": 11.25, "r²SCAN-D4": 11.03, "B2GP-PLYP-D3(BJ)": 11.35, "CCSD(T)": 11.32}, {"member": "e⁻ + Al(CH2Ph)Cl2 → AlCl2⁺ + CH2Ph + 2 e⁻", "note": "In the reference determinant of B2GP-PLYP-D3(BJ), CH2Ph is a mixture of spins (⟨S²⟩ is 0.95, against 0.75 for a pure doublet), which makes B2GP-PLYP-D3(BJ) less sure.", "ωB97M-V": 10.83, "PBE0-D3(BJ)": 10.8, "r²SCAN-D4": 10.67, "B2GP-PLYP-D3(BJ)": 10.94, "CCSD(T)": 10.89}, {"member": "e⁻ + Ga(CH2Ph)Cl2 → GaCl2⁺ + CH2Ph + 2 e⁻", "note": "In the reference determinant of B2GP-PLYP-D3(BJ), CH2Ph is a mixture of spins (⟨S²⟩ is 0.95, against 0.75 for a pure doublet), which makes B2GP-PLYP-D3(BJ) less sure.", "ωB97M-V": 10.78, "PBE0-D3(BJ)": 10.73, "r²SCAN-D4": 10.67, "B2GP-PLYP-D3(BJ)": 10.95}, {"member": "e⁻ + In(CH2Ph)Cl2 → InCl2⁺ + CH2Ph + 2 e⁻", "note": "In the reference determinant of B2GP-PLYP-D3(BJ), CH2Ph is a mixture of spins (⟨S²⟩ is 0.95, against 0.75 for a pure doublet), which makes B2GP-PLYP-D3(BJ) less sure.", "ωB97M-V": 10.27, "PBE0-D3(BJ)": 10.19, "r²SCAN-D4": 10.11, "B2GP-PLYP-D3(BJ)": 10.45}], "agreement": {"margin": 0.05, "all methods": {"on_each_member's_sign": {"agree": 4, "disagree": 0}, "on_each_pair's_order": {"agree": 5, "disagree": 0, "too_close_to_tell": 1}}, "PBE0-D3(BJ) against ωB97M-V": {"on_each_member's_sign": {"agree": 4, "disagree": 0}, "on_each_pair's_order": {"agree": 5, "disagree": 0, "too_close_to_tell": 1}, "mean_difference": -0.0375, "mean_absolute_difference_as_percent_of_the_mean_size": 0.4, "mean_absolute_difference_in_changes_between_members_as_percent_of_their_mean_size": 9.8}, "r²SCAN-D4 against ωB97M-V": {"on_each_member's_sign": {"agree": 4, "disagree": 0}, "on_each_pair's_order": {"agree": 5, "disagree": 0, "too_close_to_tell": 1}, "mean_difference": -0.16, "mean_absolute_difference_as_percent_of_the_mean_size": 1.5, "mean_absolute_difference_in_changes_between_members_as_percent_of_their_mean_size": 10.1}, "B2GP-PLYP-D3(BJ) against ωB97M-V": {"on_each_member's_sign": {"agree": 4, "disagree": 0}, "on_each_pair's_order": {"agree": 5, "disagree": 0, "too_close_to_tell": 1}, "mean_difference": 0.142, "mean_absolute_difference_as_percent_of_the_mean_size": 1.3, "mean_absolute_difference_in_changes_between_members_as_percent_of_their_mean_size": 9.1}, "CCSD(T) against ωB97M-V": {"on_each_member's_sign": {"agree": 2, "disagree": 0}, "on_each_pair's_order": {"agree": 1, "disagree": 0}, "mean_difference": 0.07, "mean_absolute_difference_as_percent_of_the_mean_size": 0.6, "mean_absolute_difference_in_changes_between_members_as_percent_of_their_mean_size": 4.9}}}, {"quantity": "the threshold at 0 K of dissociative attachment, with the electron on what remains, in eV", "methods_and_checks": ["A threshold is the least energy that an electron has to bring for the parts at rest, with no barrier or resonance calculated, and a negative one means that the step gives out energy. Single points in PySCF, in a triple-zeta basis with diffuse functions (quadruple zeta for CCSD(T)), on ωB97X-D3(BJ) structures, with a shared spin–orbit shift and, unless the value is vertical, zero-point energy. A member may never have been made. Each ion has the lowest form that any start reached. Other isomers weren't searched for, and may lie lower. Thresholds of attachment aren't checked against measurements."], "members": [{"member": "e⁻ + B(CH2Ph)Cl2 → BCl2⁻ + CH2Ph", "note": "In the reference determinant of B2GP-PLYP-D3(BJ), CH2Ph is a mixture of spins (⟨S²⟩ is 0.95, against 0.75 for a pure doublet), which makes B2GP-PLYP-D3(BJ) less sure.", "ωB97M-V": 2.61, "PBE0-D3(BJ)": 2.64, "r²SCAN-D4": 2.46, "B2GP-PLYP-D3(BJ)": 2.83, "CCSD(T)": 2.55}, {"member": "e⁻ + Al(CH2Ph)Cl2 → AlCl2⁻ + CH2Ph", "note": "In the reference determinant of B2GP-PLYP-D3(BJ), CH2Ph is a mixture of spins (⟨S²⟩ is 0.95, against 0.75 for a pure doublet), which makes B2GP-PLYP-D3(BJ) less sure.", "ωB97M-V": 0.67, "PBE0-D3(BJ)": 0.64, "r²SCAN-D4": 0.63, "B2GP-PLYP-D3(BJ)": 0.88, "CCSD(T)": 0.72}, {"member": "e⁻ + Ga(CH2Ph)Cl2 → GaCl2⁻ + CH2Ph", "note": "In the reference determinant of B2GP-PLYP-D3(BJ), CH2Ph is a mixture of spins (⟨S²⟩ is 0.95, against 0.75 for a pure doublet), which makes B2GP-PLYP-D3(BJ) less sure.", "ωB97M-V": -0.45, "PBE0-D3(BJ)": -0.42, "r²SCAN-D4": -0.54, "B2GP-PLYP-D3(BJ)": -0.19}, {"member": "e⁻ + In(CH2Ph)Cl2 → InCl2⁻ + CH2Ph", "note": "In the reference determinant of B2GP-PLYP-D3(BJ), CH2Ph is a mixture of spins (⟨S²⟩ is 0.95, against 0.75 for a pure doublet), which makes B2GP-PLYP-D3(BJ) less sure.", "ωB97M-V": -1.13, "PBE0-D3(BJ)": -1.17, "r²SCAN-D4": -1.33, "B2GP-PLYP-D3(BJ)": -1.03}], "agreement": {"margin": 0.05, "all methods": {"on_each_member's_sign": {"agree": 4, "disagree": 0}, "on_each_pair's_order": {"agree": 6, "disagree": 0}}, "PBE0-D3(BJ) against ωB97M-V": {"on_each_member's_sign": {"agree": 4, "disagree": 0}, "on_each_pair's_order": {"agree": 6, "disagree": 0}, "mean_difference": -0.0025, "mean_absolute_difference_as_percent_of_the_mean_size": 2.7, "mean_absolute_difference_in_changes_between_members_as_percent_of_their_mean_size": 2.2}, "r²SCAN-D4 against ωB97M-V": {"on_each_member's_sign": {"agree": 4, "disagree": 0}, "on_each_pair's_order": {"agree": 6, "disagree": 0}, "mean_difference": -0.12, "mean_absolute_difference_as_percent_of_the_mean_size": 9.9, "mean_absolute_difference_in_changes_between_members_as_percent_of_their_mean_size": 4.4}, "B2GP-PLYP-D3(BJ) against ωB97M-V": {"on_each_member's_sign": {"agree": 4, "disagree": 0}, "on_each_pair's_order": {"agree": 6, "disagree": 0}, "mean_difference": 0.198, "mean_absolute_difference_as_percent_of_the_mean_size": 16.3, "mean_absolute_difference_in_changes_between_members_as_percent_of_their_mean_size": 4.0}, "CCSD(T) against ωB97M-V": {"on_each_member's_sign": {"agree": 2, "disagree": 0}, "on_each_pair's_order": {"agree": 1, "disagree": 0}, "mean_difference": -0.005, "mean_absolute_difference_as_percent_of_the_mean_size": 3.4, "mean_absolute_difference_in_changes_between_members_as_percent_of_their_mean_size": 5.7}}}]}